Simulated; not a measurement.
{"material": "amorphous Si₆₁Ba₂₆La₁₃ oxynitride with 13% N", "family": "silicate glasses and oxynitrides", "design": {"base": "Si", "second": "Ba", "second_percent": 26, "third": "La", "third_percent": 13, "fourth": null, "fourth_percent": 0, "nitrogen": 13}, "nominal_atomic_percent": {"Ba": 10.11, "La": 5.05, "N": 7.95, "O": 53.18, "Si": 23.71}, "method": "One cell of this glass, which learned potentials quenched from the melt and DFT then relaxed. One cell's values scatter about the glass's. Springs kept the hot anions from pairing. So fast a quench leaves more disorder than a real glass has, and the composition may really crystallise or unmix. VASP then calculated the cells in r²SCAN+rVV10 at one k-point, without spin. A cell counts as relaxed if no force is over 0.15 eV/Å. A learned potential proposes how the ions follow a strain or a field, and directions in which it slides are pinned. That can leave one cell's modulus a fifth too high. The moduli are Voigt's averages, an upper bound. Neighbours are counted within 1.32 times the cation's usual distance to its three nearest anions, and their means are over the cations. The mean bond length averages each kind of bond's median. The formation energy is from the elements' crystals and molecules, whose runs had their own cutoff and k-meshes, with no correction. The electrons' responses are plain r²SCAN's. The spectrum is of independent electrons on a finer mesh, with the empty bands raised by HSE06's shift. Tauc's line is fitted where α is 30,000 to 200,000 per cm, and no gap is given where it ends well below the cells' lowest transitions. The index is at 633 nm, from ε∞ in a finite field, with that spectrum's dispersion.", "check_against_measurements": {"summary": "Against measurements on dense films and bulk glasses of oxides and oxynitrides, this method's mean error, and its root-mean-square error in a change, were: density 1% low and 5% (45 cases); Young's modulus 18% low and 21% (29 cases); index 1% high and 3% (34 cases); dielectric constant κ 3% low and 37% (76 cases); Tauc gap 13% low and 23% (31 cases, and 1 with no value). Over amorphous materials of all sorts, they were 1% high and 2% for 50 bond lengths, and 1% high and 13% for 53 coordination numbers. No formation energy or thermal conductivity was compared.", "properties": {"density": {"bar": "met", "least_change_taken_as_resolved": "12%"}, "Young's modulus": {"bar": "missed, with an error in a change of 21% (23% among films), against a bar of 11% and 64% for predicting no change", "least_change_taken_as_resolved": "26%"}, "refractive index": {"bar": "missed, with an error in a change of 4.1% among films, against a bar of 3.5% and 19% for predicting no change", "least_change_taken_as_resolved": "7%"}, "dielectric constant κ": {"bar": "missed, with an error in a change of 37% (45% among films), against a bar of 15% and 90% for predicting no change", "least_change_taken_as_resolved": "57%"}, "Tauc gap": {"bar": "missed, with an error in a change of 23%, against a bar of 9% and 39% for predicting no change", "least_change_taken_as_resolved": "26%"}, "mean bond length": {"bar": "missed, with an error in a change of 2.7% among films, against a bar of 2% and 22% for predicting no change", "least_change_taken_as_resolved": "4%"}, "mean coordination number": {"bar": "missed, with an error in a change of 13% (15% among films), against a bar of 10% and 69% for predicting no change", "least_change_taken_as_resolved": "17%"}}}, "atoms_in_the_cell": {"Ba": 10, "La": 6, "N": 8, "O": 53, "Si": 23}, "density_g_per_cm3": 4.061, "youngs_modulus_gpa": 66.172, "mean_coordination": 5.205, "mean_bond_length_angstrom": 2.224, "formation_energy_ev_per_atom": -2.942, "static_dielectric_constant": 10.091, "refractive_index": 1.732, "tauc_gap_ev": 5.537, "bulk_modulus_gpa": 49.873, "shear_modulus_gpa": 25.871, "electronic_dielectric_constant": 2.943, "hse06_gap_between_levels_at_gamma_ev": 4.438, "failures": [], "structure_from_the_learned_potential": {"cubic_cell_side_angstrom": 11.619, "positions_angstrom": {"Ba": [[4.805, 0.523, 5.416], [8.293, 6.669, 0.577], [9.061, 9.446, 4.661], [10.732, 9.962, 9.225], [8.412, 1.851, 3.439], [7.164, 1.667, 9.871], [1.272, 6.742, 3.308], [4.098, 3.65, 1.152], [3.166, 10.21, 8.728], [0.833, 2.318, 3.796]], "La": [[7.221, 9.18, 8.961], [8.057, 10.342, 0.721], [1.51, 10.27, 5.303], [4.582, 8.021, 5.613], [0.085, 3.743, 9.79], [3.89, 6.797, 9.864]], "N": [[8.161, 5.618, 7.103], [10.237, 5.512, 2.757], [5.897, 8.124, 0.865], [6.394, 4.015, 8.579], [4.271, 10.516, 1.044], [10.731, 2.722, 1.871], [1.496, 10.055, 1.642], [5.202, 3.965, 3.718]], "O": [[6.462, 6.286, 2.697], [7.073, 8.189, 6.368], [3.039, 0.919, 1.582], [2.087, 2.879, 10.57], [11.59, 9.014, 3.686], [4.278, 2.403, 9.037], [2.043, 7.955, 5.449], [11.326, 1.307, 7.59], [3.493, 0.528, 10.611], [9.347, 4.088, 0.375], [7.574, 0.091, 5.194], [2.525, 4.216, 3.111], [0.146, 5.05, 0.607], [8.509, 1.409, 0.763], [0.77, 8.648, 7.554], [3.15, 8.208, 0.399], [3.151, 10.915, 3.686], [10.228, 10.414, 1.81], [6.34, 11.515, 7.554], [10.449, 2.091, 10.662], [8.713, 6.823, 4.764], [5.432, 1.532, 0.472], [8.433, 5.732, 9.647], [8.603, 1.303, 7.378], [3.086, 3.923, 5.64], [4.801, 9.051, 10.256], [9.392, 7.978, 8.422], [7.943, 4.492, 3.941], [0.691, 7.638, 0.71], [3.653, 4.756, 8.096], [1.551, 5.862, 6.919], [3.665, 6.184, 4.389], [0.307, 11.514, 3.591], [7.81, 8.607, 2.571], [1.338, 9.477, 10.501], [1.885, 1.066, 6.012], [3.656, 10.137, 6.261], [10.189, 1.997, 5.279], [1.561, 5.967, 10.285], [3.209, 7.642, 7.811], [8.75, 10.368, 7.262], [7.156, 10.917, 10.367], [6.263, 6.002, 5.284], [10.652, 6.668, 10.509], [10.222, 4.926, 5.445], [8.74, 8.834, 10.901], [10.638, 5.661, 8.146], [9.932, 3.424, 7.583], [5.346, 8.628, 3.61], [6.172, 6.773, 8.794], [1.425, 3.327, 7.531], [4.562, 4.673, 10.481], [2.019, 1.064, 8.65]], "Si": [[2.951, 1.813, 9.785], [9.708, 4.926, 6.992], [10.534, 4.381, 1.564], [4.818, 3.968, 9.04], [4.651, 9.021, 0.273], [1.657, 8.957, 0.338], [3.681, 4.594, 4.198], [7.151, 5.491, 8.558], [9.977, 1.955, 6.836], [0.432, 6.402, 11.313], [11.607, 10.262, 2.603], [6.297, 7.991, 2.503], [7.562, 6.737, 5.97], [2.473, 4.533, 7.001], [6.371, 5.137, 3.876], [9.734, 6.636, 9.145], [2.917, 10.926, 2.115], [9.76, 2.369, 0.491], [4.242, 0.502, 0.462], [1.789, 7.534, 6.999], [9.33, 5.424, 4.128], [1.285, 1.675, 7.328], [7.771, 11.572, 6.814]]}}, "structure_relaxed_by_dft": {"cubic_cell_side_angstrom": 11.595, "positions_angstrom": {"Ba": [[4.728, 0.591, 5.585], [7.826, 6.224, 0.42], [8.768, 9.403, 4.329], [10.647, 10.447, 8.824], [8.325, 1.849, 3.309], [7.177, 1.473, 9.814], [1.175, 6.748, 3.382], [3.858, 3.668, 1.164], [2.982, 10.091, 8.945], [0.817, 2.312, 3.806]], "La": [[7.287, 9.076, 8.799], [8.396, 10.093, 0.49], [1.473, 10.242, 5.468], [4.545, 8.084, 5.585], [0.017, 3.83, 9.804], [4.059, 6.754, 9.961]], "N": [[8.156, 5.606, 7.026], [10.095, 5.493, 2.649], [5.135, 7.699, 0.931], [6.488, 3.895, 8.605], [4.298, 10.503, 1.177], [10.745, 2.714, 1.827], [1.508, 10.033, 1.753], [5.096, 3.913, 3.742]], "O": [[6.362, 6.192, 2.698], [6.998, 8.141, 6.372], [3.057, 0.904, 1.793], [2.066, 2.939, 10.569], [11.543, 8.988, 3.829], [4.293, 2.343, 9.138], [2.059, 7.935, 5.541], [11.339, 1.341, 7.452], [3.355, 0.535, 10.762], [9.535, 4.051, 0.166], [7.422, 0.207, 5.11], [2.413, 4.264, 3.18], [0.285, 5.086, 0.697], [8.567, 1.392, 0.668], [0.902, 8.694, 7.677], [2.93, 8.694, 11.37], [3.168, 10.747, 3.841], [10.235, 10.307, 1.935], [6.481, 11.393, 7.59], [10.578, 2.008, 10.568], [8.586, 6.818, 4.661], [5.404, 1.527, 0.491], [8.559, 5.646, 9.53], [8.666, 1.255, 7.321], [3.086, 3.987, 5.703], [5.149, 9.338, 10.329], [9.487, 8.09, 8.526], [7.865, 4.447, 3.945], [0.725, 7.706, 0.723], [3.743, 4.71, 8.182], [1.611, 5.879, 7.069], [3.637, 6.223, 4.366], [0.338, 11.484, 3.7], [7.53, 8.488, 2.1], [0.713, 9.844, 10.634], [1.984, 1.132, 6.024], [3.597, 10.153, 6.463], [10.104, 2.093, 5.175], [1.73, 6.032, 10.374], [3.318, 7.617, 7.899], [8.844, 10.305, 6.825], [8.341, 10.84, 9.932], [6.171, 5.954, 5.293], [10.734, 6.539, 10.499], [10.218, 5.019, 5.358], [8.168, 8.304, 10.878], [10.667, 5.767, 8.042], [9.951, 3.477, 7.51], [5.452, 8.615, 3.633], [6.235, 6.65, 8.825], [1.468, 3.351, 7.607], [4.727, 4.622, 10.55], [2.012, 1.05, 8.674]], "Si": [[2.909, 1.806, 9.847], [9.738, 4.993, 6.923], [10.566, 4.373, 1.504], [4.909, 3.893, 9.099], [4.531, 9.085, 0.237], [1.415, 9.171, 0.277], [3.617, 4.622, 4.228], [7.23, 5.389, 8.513], [9.971, 2.015, 6.742], [0.533, 6.425, 11.347], [0.031, 10.219, 2.74], [6.039, 7.837, 2.361], [7.489, 6.698, 5.918], [2.531, 4.551, 7.104], [6.276, 5.072, 3.894], [9.808, 6.689, 9.15], [2.942, 10.854, 2.272], [9.858, 2.312, 0.409], [4.201, 0.514, 0.601], [1.871, 7.536, 7.113], [9.241, 5.412, 4.052], [1.34, 1.716, 7.335], [7.817, 11.537, 6.678]]}}, "run_times": ["melt and quench on the learned potential PET-MAD-S 1.6 (with VASP's single points, to correct its pressure), 6 runs (98 to 105 atoms): 3,929 to 4,624 s each on 4 vCPUs (Intel Xeon).", "r²SCAN+rVV10 relaxation in VASP, 6 runs (98 to 105 atoms): 547 to 5,427 s each on 16 vCPUs (AMD EPYC, Intel Xeon).", "r²SCAN response to a field in VASP, 4 runs (98 to 103 atoms): 2,306 to 3,253 s each on 16 vCPUs (AMD EPYC).", "r²SCAN+rVV10 force constants in VASP, 4 runs (98 to 103 atoms): 709 to 1,136 s each on 16 vCPUs (AMD EPYC, Intel Xeon).", "r²SCAN+rVV10 elastic constants in VASP, 6 runs (98 to 105 atoms): 832 to 2,032 s each on 16 vCPUs (AMD EPYC, Intel Xeon).", "HSE06 levels in VASP, 4 runs (98 to 103 atoms): 182 to 338 s each on 16 vCPUs (AMD EPYC, Intel Xeon).", "r²SCAN optical spectrum in VASP, 4 runs (98 to 103 atoms): 693 to 1,258 s each on 16 vCPUs (AMD EPYC, Intel Xeon).", "r²SCAN response to a field in VASP (again, by damped steps, as the Born charges had missed their sum rule) (98 atoms): 1,261 s on 16 vCPUs (Intel Xeon)."]}